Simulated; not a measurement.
{"formula": "Pt3Zn", "space_group": "Cmmm", "property": "electric field gradients and quadrupole couplings", "method": {"name": "r²SCAN", "program": "dft", "known_error": "These runs use's own PAW data, which differ from the ground state's."}, "notes": ["The gradients are for atoms at rest. Vzz is the tensor's principal value of largest size. A coupling is the size of eQVzz/h, for the isotope's tabulated quadrupole moment Q (Stone, IAEA, INDC(NDS)-0833, 2021). A site's number counts its element's sites in the structure's order.", "Spin–orbit coupling is left out, which can move the gradients at and beside Pt. In our tests it moved some heavy elements' by next to nothing, and Bi's in Bi₂Se₃ by over half."], "caution": "Some of these results are doubtful; see the notes after them.", "structure": {"cell": {"a": 5.6, "b": 7.56, "c": 2.797}, "sites": [["Pt", "2a", 0, 0, 0], ["Pt", "4f", 0.25, 0.25, 0.5], ["Zn", "2b", 0.5, 0, 0]], "relaxed_in": "r²SCAN", "starting_structure": "a calculated one from the Alexandria database"}, "values": {"sites": {"Pt1": {"Vzz_1e21_V_per_m2": -7.16, "asymmetry": 0.28, "Vzz_axis": "along b"}, "Pt2": {"Vzz_1e21_V_per_m2": 9.07, "asymmetry": 0.48, "Vzz_axis": "at 35° to its shortest bond (to Zn)"}, "Zn": {"Vzz_1e21_V_per_m2": 2.24, "asymmetry": 0.62, "isotope": "67Zn", "quadrupole_coupling_size_MHz": 6.61, "highest_NQR_line_MHz": 1.86}}}, "ground_state": {"method": "r²SCAN", "program": "dft", "energy_above_hull_meV_per_atom": 0, "magnetic_order": "none"}, "notes_on_the_results": {"notes": ["By Löwdin's projections in the DFT code, Pt1's d orbitals hold 8.98 electrons, and dxy + dx²−y² − (dxz + dyz)/2 − dz² is +0.02, with z along the axis of Vzz; Pt2's d orbitals hold 9.11 electrons, and dxy + dx²−y² − (dxz + dyz)/2 − dz² is −0.12, with z along the axis of Vzz. These counts move charge from anions to cations, so they compare only between sites with like neighbours, and to about 0.03 electron. A positive imbalance makes Vzz more positive, but uneven p orbitals, which aren't counted, often outweigh it.", "The gradient at Pt1 and Pt2 is what is left of large parts that cancel.", "At Zn, a coarser mesh of k-points may change the gradient by up to a quarter, or by 0.04 × 10²¹ V/m² where it is small.", "We haven't compared a gradient at Pt1 and Pt2 with measurement, so the known error doesn't cover it."]}, "run_times": {"this_property": ["r²SCAN single point with electric field gradients (4 atoms, 16,800 k-points): 4.4 min on 4 vCPUs (Intel Xeon).", "r²SCAN single point with electric field gradients on a coarser k-mesh as a check (4 atoms, 6,750 k-points): 67 s on 4 vCPUs (Intel Xeon).", "r²SCAN single point (4 atoms, 3,456 k-points): 55 s on 4 vCPUs (Intel Xeon).", "Together these used 26 vCPU-minutes."]}}